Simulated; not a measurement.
{"formula": "TaNbWMn", "space_group": "P4mm", "property": "plasma frequency and Fermi velocity", "method": {"name": "r²SCAN", "program": "The DFT code and BoltzTraP2 26.3.1", "known_error": "In our tests on 28 metals, its plasma frequencies missed the measured ones by 13% in the median and were mostly too high, most of all in the magnets Fe and FeSn, at 1.7 and 2.6 times the measured."}, "notes": ["BoltzTraP2 interpolated the bands from 1903 irreducible k-points. The sums over the Fermi surface are at 300 K, without spin–orbit coupling. The plasma frequency is Drude's, unscreened. All electrons are taken to have one mean free path λ, which isn't calculated. Correlations that make electrons heavier are left out."], "structure": {"cell": {"a": 3.146, "c": 6.307}, "sites": [["Ta", "1a", 0, 0, 0], ["Nb", "1a", 0, 0, 0.479], ["W", "1b", 0.5, 0.5, 0.739], ["Mn", "1b", 0.5, 0.5, 0.2388]], "relaxed_in": "r²SCAN", "starting_structure": "a calculated one from the Alexandria database"}, "values": {"plasma_frequency_eV": 6.06, "rms_fermi_velocity_1e5_m_per_s": 6.11, "resistivity_times_mean_free_path_1e-16_ohm_m2": 8.9, "lowest_plasma_frequency_eV": 5.79, "highest_plasma_frequency_eV": 6.19, "resistivity_times_mean_free_path_along_best_axis_1e-16_ohm_m2": 8.45, "resistivity_times_mean_free_path_along_worst_axis_1e-16_ohm_m2": 9.95}, "ground_state": {"method": "r²SCAN", "program": "dft", "energy_above_hull_meV_per_atom": 91, "magnetic_order": "none"}, "notes_on_the_results": {"notes": ["The plasma frequency is 6.19 eV in the ab plane and 5.79 along c, with a root mean square of 6.06. On their own k-mesh, these sums have 0.59 states per eV and atom at the Fermi level.", "The resistivity times λ is 8.45 × 10⁻¹⁶ Ω m² in the ab plane and 9.95 along c, with a harmonic mean of 8.90."]}, "run_times": {"this_property": ["r²SCAN single point with band energies, 6 runs (4 atoms, 810 k-points): from 12 s (bands at 126 k-points) to 18 s (bands at 726 k-points) on 4 vCPUs (AMD EPYC), summing to 90 s.", "r²SCAN single point with band energies (4 atoms, 810 k-points, bands at 1,903 k-points): 12 s on 16 vCPUs (AMD EPYC).", "BoltzTraP2, band interpolation and Boltzmann transport, 4 runs (4 atoms, 5 bands): from 9 s (126 irreducible k-points) to 28 s (1,903 irreducible k-points) on 4 vCPUs (AMD EPYC), summing to 57 s.", "Together these used 13 vCPU-minutes."]}}